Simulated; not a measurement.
{"material": "amorphous SiO₂/largely crystalline HfO₂ with an oxide layer of 50% Al and 50% Ho, at 10.9×10¹⁴ cations/cm²", "family": "thinner and thicker dipole layers between amorphous silica and largely crystalline hafnia", "design": {"dopant": "Al", "codopant": "Ho", "share": 50, "cations": 12}, "added_cations_1e14_per_cm2": {"Al": 5.44, "Ho": 5.44}, "method": "Learned potentials made this structure. NEP89 quenched the two films, and PET-MAD relaxed them, and then, with every mass set to 25 u, melted the middle of the stack at 5000 K, held it at 3200 K for 4.5 ps, cooled it to 1400 K in 9 ps and then to 100 K, and relaxed it. r²SCAN in our DFT code at 500 eV (PAW, Γ point, dipole correction) then relaxed it for up to 12 steps, towards 0.12 eV/Å. Atoms tagged 0 stayed where the potentials put them, and those tagged 2 moved as one body. The undoped stacks' and crystalline oxides' values were calculated beforehand in our DFT code, with the same PAW files. A threshold shift is the vacuum step of a blank, which is the same stack with a layer of HfO₂, less this stack's. The learned potential is poor for open 4f shells, so it melted Y in place of Ho, and only the DFT relaxation tells the two apart. There Ho is trivalent, with its 4f electrons held in the core, so their levels are left out of the gap. The blank's layer has as many cations as this one. What HSE06 adds to the blank is taken from a blank with eight. No cell was tested for whether bonds still join the silica to the hafnia.", "check_against_measurements": "At this dose the method failed its check. With La, Al and Y, mean shifts from the blank were 0.37 V off, where predicting no shift gives 0.29, though the three came out in the measured order. From the stack with no layer, which wasn't the check's zero, they were 0.20 V off. The measured values were interpolated or scaled from other doses, and the other elements and quantities are unchecked at this one. Measured with Al alone, in other stacks: +40 mV for each 10¹⁴/cm² (Suarez-Segovia et al., IEEE Electron Device Letters), and +0.12 V for 0.56 nm of its oxide (Zheng et al., IEEE Transactions on Electron Devices, 2022). No measured shift was compared for Ho.", "limits": "There is no silicon channel, gate metal or fixed charge, and the layer was put at the interface by hand. The potentials have no explicit long-range electrostatics. PET-MAD's energies favour large dipoles more than r²SCAN's do, so it probably exaggerates differences between layers. The slab's free faces can set its gap. The melt's height is fixed by an assumed volume for each oxide, which the added thickness mostly repeats.", "note": "This is one small glass. Its step scatters from glass to glass by 0.6 to 1.2 V, depending on the layer, so only the mean of many is a prediction. A state's shares are as our DFT code divides it among the atoms, and another division would give other shares.", "caution": "Some of these results are doubtful; see the notes after them.", "zero_of_the_shifts": "The blank only adds HfO₂ to HfO₂, which should shift nothing, yet its vacuum step lies 0.41 ± 0.05 V from that of the stack with no layer, for an unknown cause. So the zero of these shifts is unsure by about that much, and those from the blank were mostly more negative than the measured ones. This layer's mean shift is negative from the blank and positive from the stack with no layer, so the calculation doesn't show which way it moves a threshold.", "threshold_shift_of_all_cells_V": {"mean": -0.282, "standard_error": 0.087, "cells": 128, "mean_from_the_stack_with_no_layer": 0.128}, "r2SCAN": {"vacuum_step_hafnia_less_silica_eV": -0.872, "slab_gap_eV": 4.52, "highest_filled_state_shares": {"Si": 0.01, "O": 0.95, "Hf": 0.02, "Ho": 0.01, "Al": 0.0}, "lowest_empty_state_shares": {"Si": 0.0, "O": 0.4, "Hf": 0.59, "Ho": 0.0, "Al": 0.0}, "threshold_shift_V": -0.881, "largest_force_left_eV_per_angstrom": 0.104, "dopants": {"Al": {"effective_coordination_number": 4.07, "oxygen_bond_angstrom": 1.769, "share_of_its_oxygens_on_Si": 0.43, "share_of_its_oxygens_on_Hf": 0.48}, "Ho": {"effective_coordination_number": 5.6, "oxygen_bond_angstrom": 2.256, "share_of_its_oxygens_on_Si": 0.39, "share_of_its_oxygens_on_Hf": 0.58}}, "Si_O_Si_bridges": 41, "oxygens_on_one_Si": 15, "O_O_bonds": 0}, "structure_from_the_learned_potentials": {"cell_angstrom": [10.5, 10.5, 30.0], "elements": "Si O O O O O O O O O Si O Si O O Si Si Si O O O O Si O O O O O Si O O Si O O O Si Si O O O O O O O O Si O Si O O Si Si Si O Si Si Si Si O O Si O O Si O O O Si O O Si O O O Hf Hf Hf O O Hf Hf O O O O Hf O O O Hf O O Hf O O O Hf O O Hf Hf Hf O Hf O O O O Hf O Hf O O O Hf Hf O O O O Hf O Hf O Hf O O O O Hf O O O O O O O Hf O O O O Hf Hf Ho Al O Ho O O O Ho O Al O O O O Al O O O Al O Al O O O Al Ho O O Ho Ho", "tags": "101111111000101100001001001001001111110001001000101111111000110011000111211211111111222211121212121221211221222221112122212122121222112111211222111111111111111111111111111111", "positions_angstrom": [[6.462, 4.53, 11.637], [1.604, 3.578, 8.638], [8.749, 1.547, 9.992], [7.773, 8.131, 15.401], [7.178, 3.074, 11.728], [8.28, 9.545, 9.613], [9.518, 4.812, 13.198], [5.805, 4.61, 10.174], [5.35, 9.541, 10.789], [5.848, 6.997, 9.001], [1.526, 3.075, 7.105], [8.261, 9.441, 5.374], [8.104, 1.749, 11.48], [1.726, 1.472, 7.04], [0.081, 8.889, 10.238], [0.822, 9.371, 15.756], [8.939, 3.014, 6.02], [4.393, 4.19, 7.047], [9.164, 0.213, 7.497], [5.529, 4.785, 5.988], [3.605, 1.038, 10.543], [5.599, 0.946, 6.202], [9.341, 0.075, 5.879], [9.798, 7.079, 11.777], [7.541, 5.536, 7.558], [2.897, 3.779, 6.441], [2.798, 2.407, 12.846], [0.413, 10.182, 5.617], [8.28, 0.438, 8.817], [2.12, 7.073, 12.137], [4.138, 5.215, 8.28], [7.196, 8.347, 6.006], [2.17, 4.815, 10.801], [7.812, 8.518, 11.751], [2.76, 9.238, 10.071], [9.401, 5.482, 11.691], [1.447, 8.655, 9.296], [5.451, 4.946, 12.796], [1.435, 9.415, 7.857], [3.192, 10.084, 5.969], [8.231, 4.339, 5.316], [9.182, 2.029, 12.699], [5.116, 2.912, 7.743], [6.744, 0.899, 8.532], [8.551, 6.961, 9.609], [7.1, 5.345, 5.998], [7.702, 2.66, 7.044], [7.386, 6.855, 8.502], [1.681, 7.044, 9.414], [7.171, 6.848, 5.318], [1.087, 3.831, 10.161], [4.934, 5.799, 9.526], [2.392, 1.496, 11.564], [1.224, 2.37, 10.816], [4.139, 10.116, 9.854], [8.928, 8.292, 10.501], [6.522, 9.55, 11.973], [1.708, 10.411, 6.601], [7.702, 8.119, 7.535], [9.097, 1.572, 5.228], [4.809, 7.02, 16.57], [5.099, 6.671, 18.143], [4.488, 10.1, 8.198], [6.295, 1.896, 7.34], [9.208, 9.503, 17.409], [10.126, 4.533, 10.561], [5.653, 8.899, 6.024], [4.717, 10.113, 6.589], [10.487, 3.394, 6.531], [1.485, 0.316, 12.234], [2.452, 6.399, 10.756], [4.035, 6.554, 10.582], [4.834, 5.93, 24.772], [1.387, 6.019, 21.144], [8.73, 7.644, 17.143], [6.272, 9.433, 23.245], [0.058, 4.217, 16.209], [4.198, 4.132, 19.147], [6.914, 0.317, 15.869], [7.955, 0.678, 20.603], [2.761, 7.719, 20.68], [10.253, 0.031, 15.27], [6.531, 2.412, 21.113], [9.102, 5.915, 20.914], [2.392, 5.932, 24.72], [1.022, 2.432, 23.24], [10.084, 9.431, 24.772], [5.158, 0.682, 22.954], [5.688, 6.16, 15.442], [5.363, 2.468, 19.414], [9.326, 0.996, 18.974], [10.406, 7.682, 22.957], [0.074, 2.505, 19.569], [5.159, 7.68, 22.958], [1.433, 9.412, 21.107], [10.408, 4.182, 22.956], [2.324, 1.315, 17.304], [2.392, 2.432, 24.713], [1.471, 0.871, 19.194], [8.938, 4.18, 24.349], [6.275, 2.431, 23.25], [7.964, 4.218, 20.63], [10.084, 5.931, 24.771], [8.0, 7.73, 20.565], [4.034, 1.199, 18.349], [5.158, 4.18, 22.957], [2.433, 0.679, 22.758], [1.64, 9.032, 14.449], [1.023, 5.932, 23.246], [2.392, 9.435, 24.718], [3.686, 4.179, 24.346], [7.643, 2.434, 24.728], [7.686, 4.177, 22.765], [9.662, 7.418, 19.003], [2.887, 4.188, 20.708], [0.176, 5.754, 19.531], [7.685, 0.687, 22.765], [9.105, 9.455, 20.699], [7.685, 7.681, 22.764], [4.833, 9.43, 24.769], [3.686, 0.68, 24.343], [7.218, 4.162, 14.474], [6.272, 5.93, 23.247], [6.658, 0.842, 18.999], [3.687, 7.68, 24.347], [7.642, 9.435, 24.718], [6.586, 9.382, 20.983], [2.436, 4.183, 22.759], [7.273, 7.971, 18.65], [8.937, 7.681, 24.348], [10.086, 2.43, 24.769], [10.406, 0.681, 22.954], [0.629, 2.568, 17.376], [1.451, 4.092, 19.435], [4.833, 2.429, 24.772], [3.894, 2.298, 20.855], [1.776, 7.552, 18.926], [2.748, 0.616, 20.708], [7.643, 5.932, 24.72], [1.337, 2.329, 21.202], [9.42, 4.177, 19.051], [2.435, 7.681, 22.763], [1.023, 9.432, 23.244], [8.938, 0.681, 24.348], [0.969, 8.679, 12.503], [2.932, 3.043, 14.491], [6.613, 4.134, 19.122], [5.591, 9.427, 18.697], [7.161, 0.537, 11.906], [3.221, 6.905, 16.348], [3.842, 9.396, 20.145], [7.872, 6.311, 14.259], [1.349, 3.851, 14.789], [5.339, 5.543, 19.493], [6.005, 9.22, 13.461], [1.659, 9.962, 17.05], [4.317, 3.644, 15.201], [9.077, 5.787, 16.019], [8.592, 3.355, 13.801], [7.738, 5.568, 11.698], [0.856, 5.555, 17.47], [2.415, 1.558, 15.35], [5.511, 4.609, 14.539], [9.388, 2.723, 15.252], [6.421, 9.32, 15.185], [0.383, 7.906, 16.399], [9.062, 2.475, 20.973], [3.919, 6.073, 20.628], [1.752, 7.025, 17.2], [0.133, 9.503, 19.118], [6.534, 5.996, 20.898], [5.282, 8.611, 16.432], [8.664, 0.955, 16.726], [0.597, 1.563, 13.967]]}, "structure_after_r2SCAN": {"cell_angstrom": [10.5, 10.5, 30.0], "elements": "Si O O O O O O O O O Si O Si O O Si Si Si O O O O Si O O O O O Si O O Si O O O Si Si O O O O O O O O Si O Si O O Si Si Si O Si Si Si Si O O Si O O Si O O O Si O O Si O O O Hf Hf Hf O O Hf Hf O O O O Hf O O O Hf O O Hf O O O Hf O O Hf Hf Hf O Hf O O O O Hf O Hf O O O Hf Hf O O O O Hf O Hf O Hf O O O O Hf O O O O O O O Hf O O O O Hf Hf Ho Al O Ho O O O Ho O Al O O O O Al O O O Al O Al O O O Al Ho O O Ho Ho", "tags": "101111111000101100001001001001001111110001001000101111111000110011000111211211111111222211121212121221211221222221112122212122121222112111211222111111111111111111111111111111", "positions_angstrom": [[6.542, 4.452, 11.567], [1.604, 3.578, 8.638], [8.87, 1.541, 9.908], [8.256, 8.147, 15.095], [7.307, 3.042, 11.53], [8.317, 9.538, 9.605], [9.717, 4.753, 13.029], [5.869, 4.619, 10.119], [5.372, 9.58, 10.777], [5.848, 6.997, 9.001], [1.526, 3.075, 7.105], [8.261, 9.441, 5.374], [8.245, 1.744, 11.4], [1.726, 1.472, 7.04], [0.12, 8.893, 10.24], [1.471, 9.441, 15.395], [8.939, 3.014, 6.02], [4.393, 4.19, 7.047], [9.164, 0.213, 7.497], [5.529, 4.785, 5.988], [3.672, 1.111, 10.33], [5.599, 0.946, 6.202], [9.341, 0.075, 5.879], [9.801, 7.077, 11.733], [7.541, 5.536, 7.558], [2.897, 3.779, 6.441], [3.101, 2.551, 12.571], [0.413, 10.182, 5.617], [8.28, 0.438, 8.817], [2.058, 7.123, 12.07], [4.138, 5.215, 8.28], [7.196, 8.347, 6.006], [2.117, 4.851, 10.797], [7.823, 8.484, 11.701], [2.786, 9.256, 10.081], [9.445, 5.479, 11.571], [1.475, 8.669, 9.295], [5.506, 4.705, 12.74], [1.435, 9.415, 7.857], [3.192, 10.084, 5.969], [8.231, 4.339, 5.316], [9.328, 1.993, 12.616], [5.116, 2.912, 7.743], [6.744, 0.899, 8.532], [8.573, 6.946, 9.585], [7.1, 5.345, 5.998], [7.702, 2.66, 7.044], [7.386, 6.855, 8.502], [1.732, 7.062, 9.356], [7.171, 6.848, 5.318], [1.07, 3.856, 10.13], [4.946, 5.789, 9.525], [2.545, 1.592, 11.405], [1.24, 2.417, 10.825], [4.168, 10.123, 9.821], [8.972, 8.272, 10.495], [6.599, 9.58, 11.896], [1.708, 10.411, 6.601], [7.702, 8.119, 7.535], [9.097, 1.572, 5.228], [5.344, 6.989, 16.293], [5.728, 6.618, 17.806], [4.488, 10.1, 8.198], [6.295, 1.896, 7.34], [9.882, 9.53, 17.101], [10.09, 4.543, 10.395], [5.653, 8.899, 6.024], [4.717, 10.113, 6.589], [10.487, 3.394, 6.531], [1.708, 0.404, 12.134], [2.446, 6.421, 10.729], [4.041, 6.508, 10.602], [5.785, 5.957, 24.318], [2.252, 6.072, 20.697], [9.368, 7.683, 16.79], [7.224, 9.46, 22.791], [0.476, 4.202, 16.116], [5.041, 4.111, 18.728], [7.323, 0.122, 15.988], [8.864, 0.684, 20.194], [3.638, 7.702, 20.206], [10.776, -0.052, 14.856], [7.445, 2.449, 20.651], [9.967, 5.888, 20.466], [3.344, 5.959, 24.267], [1.974, 2.46, 22.786], [11.036, 9.459, 24.318], [6.109, 0.71, 22.5], [6.19, 6.128, 15.164], [6.229, 2.483, 18.977], [10.246, 0.973, 18.612], [11.358, 7.71, 22.503], [0.98, 2.518, 19.154], [6.11, 7.708, 22.505], [2.345, 9.42, 20.648], [11.36, 4.21, 22.502], [3.116, 1.356, 16.872], [3.344, 2.46, 24.259], [2.364, 0.885, 18.781], [9.89, 4.208, 23.895], [7.227, 2.459, 22.796], [8.83, 4.219, 20.159], [11.036, 5.959, 24.318], [8.821, 7.765, 20.123], [4.907, 1.163, 17.92], [6.109, 4.208, 22.504], [3.385, 0.707, 22.304], [2.348, 9.048, 14.148], [1.975, 5.96, 22.792], [3.344, 9.463, 24.265], [4.637, 4.207, 23.892], [8.594, 2.462, 24.274], [8.637, 4.205, 22.311], [10.385, 7.445, 18.596], [3.732, 4.148, 20.265], [1.006, 5.812, 19.116], [8.637, 0.715, 22.311], [9.989, 9.451, 20.283], [8.636, 7.709, 22.31], [5.784, 9.458, 24.315], [4.638, 0.708, 23.89], [7.484, 4.052, 14.36], [7.224, 5.958, 22.794], [7.638, 0.948, 18.517], [4.638, 7.708, 23.893], [8.594, 9.463, 24.265], [7.492, 9.481, 20.554], [3.387, 4.211, 22.306], [7.948, 7.98, 18.257], [9.889, 7.709, 23.894], [11.038, 2.458, 24.315], [11.358, 0.709, 22.5], [1.439, 2.558, 17.032], [2.279, 4.163, 18.99], [5.785, 2.457, 24.318], [4.814, 2.267, 20.422], [2.51, 7.55, 18.489], [3.677, 0.577, 20.241], [8.594, 5.96, 24.267], [2.292, 2.397, 20.744], [10.258, 4.165, 18.481], [3.387, 7.709, 22.309], [1.974, 9.459, 22.79], [9.89, 0.709, 23.894], [1.111, 8.84, 12.486], [3.266, 3.099, 14.228], [7.451, 4.177, 18.667], [6.412, 9.613, 18.125], [7.298, 0.532, 11.8], [3.804, 6.823, 15.932], [4.731, 9.373, 19.646], [8.201, 6.236, 14.113], [1.648, 3.814, 14.559], [6.166, 5.54, 19.114], [6.144, 9.35, 13.414], [2.282, 10.038, 16.689], [4.573, 3.607, 15.187], [9.539, 5.78, 15.783], [8.888, 3.311, 13.749], [7.784, 5.533, 11.708], [1.484, 5.613, 17.04], [2.846, 1.503, 14.936], [5.802, 4.517, 14.459], [9.749, 2.687, 15.17], [6.858, 9.292, 14.995], [0.991, 7.972, 16.026], [9.978, 2.535, 20.536], [4.777, 6.036, 20.263], [2.357, 7.066, 16.75], [0.967, 9.509, 18.685], [7.407, 6.005, 20.471], [5.744, 8.577, 16.189], [9.165, 0.908, 16.6], [0.908, 1.711, 13.778]]}, "notes_on_the_results": {"known_limit": "Where our DFT code holds a lanthanide's 4f shell in the core, it uses pslibrary's PAW files with an added f projector. That projector was set by agreement with VASP, so a repeat in VASP isn't wholly independent. "}, "run_times": ["melt and quench of 2 cells with the learned potential PET-MAD, 64 runs (174 atoms): 2,247 to 5,195 s each on 4 vCPUs (AMD EPYC, Intel Xeon).", "r²SCAN relaxation in our DFT code, 128 runs (174 atoms): 154 to 872 s each on 16 vCPUs (AMD EPYC, Intel Xeon).", "HSE06 single point in our DFT code, 4 runs (174 atoms): 819 to 1,365 s each on 16 vCPUs (AMD EPYC, Intel Xeon)."]}